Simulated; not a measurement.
{"formula": "BaNiTiS3", "space_group": "Cmcm", "property": "electric field gradients and quadrupole couplings", "method": {"name": "r²SCAN", "program": "our DFT code", "known_error": "In our tests on 74 crystals, none a known magnet or with a U, 83 quadrupole couplings lay typically 10% from the measured ones, but small ones can be far off, and in four salts with nearly degenerate d orbitals Fe's Mössbauer splittings were mostly 1.6 to 3 times too large."}, "notes": ["The gradients are for atoms at rest. Vzz is the tensor's principal value of largest size. A coupling is the size of eQVzz/h, for the isotope's tabulated quadrupole moment Q (Stone, IAEA, INDC(NDS)-0833, 2021). A site's number counts its element's sites in the structure's order.", "The gradient at Ni is less sure than the known error says. In our repeats of gradients over 0.3 × 10²¹ V/m² that passed our other checks, our DFT code's and VASP's sizes differed by over a quarter at 17 of 48 sites of Ni and 12 of 44 of Ir, against 4% of all others.", "The gradients are those of the magnetic state, whose order, uneven filling of the orbitals or slight distortion can give a site a gradient or an asymmetry that the structure's symmetry forbids. Where it makes a site's atoms differ, the largest is given. An NQR line leaves out the hyperfine field of that order, which would split it."], "caution": "Some of these results are doubtful; see the notes after them.", "structure": {"cell": {"a": 3.689, "b": 13.489, "c": 9.383}, "sites": [["Ba", "4c", 0, 0.257, 0.25], ["Ni", "4c", 0, 0.5325, 0.25], ["Ti", "4a", 0, 0, 0], ["S", "4c", 0, 0.9403, 0.25], ["S", "8f", 0, 0.3773, 0.5521]], "relaxed_in": "r²SCAN", "starting_structure": "a calculated one from the Alexandria database"}, "values": {"sites": {"Ba": {"Vzz_1e21_V_per_m2": 8.85, "asymmetry": 0.72, "isotope": "137Ba", "quadrupole_coupling_size_MHz": 50.5, "highest_NQR_line_MHz": 27.4}, "Ni": {"Vzz_1e21_V_per_m2": -0.3, "asymmetry": 0.58, "isotope": "61Ni", "quadrupole_coupling_size_MHz": 1.18, "highest_NQR_line_MHz": 0.622}, "Ti": {"Vzz_1e21_V_per_m2": -2.23, "asymmetry": 0.46, "Vzz_axis": "at 26° to its shortest bond (to S)", "isotope": "49Ti", "quadrupole_coupling_size_MHz": 13.3, "highest_NQR_line_MHz": 2.79}, "S1": {"Vzz_1e21_V_per_m2": 2.23, "asymmetry": 0.72, "isotope": "33S", "quadrupole_coupling_size_MHz": 3.75, "highest_NQR_line_MHz": 2.03}, "S2": {"Vzz_1e21_V_per_m2": -1.84, "asymmetry": 0.31, "isotope": "33S", "quadrupole_coupling_size_MHz": 3.09, "highest_NQR_line_MHz": 1.57}}}, "ground_state": {"method": "r²SCAN", "program": "our DFT code", "energy_above_hull_meV_per_atom": 39, "magnetic_order": "ferrimagnetic", "kind_of_order_is_decided_in_this_method": false}, "notes_on_the_results": {"notes": ["At Ba, Ni, S1 and S2, a coarser mesh of k-points may change the gradient by up to a quarter, or by 0.04 × 10²¹ V/m² where it is small.", "The remaining notes are on the crystal's structure and ground state.", "The magnetic order is undecided, since the lowest states are too close to rank with confidence. DFT often gives a metal weak moments that the real one lacks, so this one's may not be real."]}, "run_times": {"this_property": ["Our DFT code, r²SCAN single point with electric field gradients, 2 runs (12 atoms, spin-polarised): 48 s (432 k-points) and 97 s (864 k-points) on 16 vCPUs (AMD EPYC)."]}}